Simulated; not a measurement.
{"formula": "CsRbAuH3", "space_group": "P6_3/mmc", "property": "Bader charges", "method": {"name": "r²SCAN, with Bader's analysis of the density", "program": "our DFT code", "known_error": "In our tests on over 100 crystals, our DFT code's and VASP's mean charges of an element differed by 0.01 e in the median, and by about 0.3 e at most, in perchlorates, where our DFT code's match a calculation with all the electrons."}, "notes": ["A Bader charge is not an oxidation state: in a salt it's usually smaller, and in an alloy it also counts how the atoms share the space.", "Our own script averages the atoms' charges, and gives any maximum of the density on a bond between two like atoms of a non-metal or metalloid to those atoms.", "The values leave out spin–orbit coupling.", "The remaining notes are on the crystal's structure and ground state.", "The gap in r²SCAN is typically 20 to 30% too narrow, by our tests."], "structure": {"cell": {"a": 6.742, "c": 7.355}, "sites": [["Cs", "2c", "1/3", "2/3", 0.25], ["Rb", "2a", 0, 0, 0], ["Au", "2d", "1/3", "2/3", 0.75], ["H", "6h", 0.814, 0.628, 0.25]], "relaxed_in": "r²SCAN", "starting_structure": "a calculated one from the Alexandria database"}, "values": {"mean_charges_e": {"Cs": 0.78, "Rb": 0.79, "Au": -0.34, "H": -0.41}, "mean_basin_volumes_Å3": {"Cs": 40.9, "Rb": 29.8, "Au": 37.2, "H": 12.3}}, "ground_state": {"method": "r²SCAN", "program": "our DFT code", "energy_above_hull_meV_per_atom": 42, "magnetic_order": "none"}, "run_times": {"this_property": ["Our DFT code, r²SCAN single point with Bader charges (12 atoms, 180 k-points): 15 s on 4 vCPUs (Intel Xeon)."]}}